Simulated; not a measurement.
{"formula": "SrV(AsO4)2", "space_group": "C2/m", "property": "surface energy and band edges", "of": {"face": "(1 0 1)", "termination": "O, with O at 0.09 Å and 2 O at 0.29 Å beneath it as cut"}, "method": {"name": "r²SCAN+U (U = 1 eV on V) on a slab", "program": "dft", "known_error": "Magnets with a gap are untested, and on ten faces of other crystals ionisation energies were on average 0.8 eV too low in r²SCAN and 0.4 eV off in HSE06, and up to 1.7 and 1.1 too low. No slab in those tests had a U."}, "notes": ["The slab was started in the crystal's magnetic order, and no other was tried at the face.", "The band edges are the crystal's own, and leave out the face's states in the gap.", "The moments are sizes, for each element's outermost atoms, however deep those lie. Each is within a sphere whose radius is about 0.4 of its atom's shortest bond, so a change in that bond at the face changes the value by that alone.", "The cut parts a slightly buckled plane of atoms, and a face that ends in the whole plane can have very different values.", "The slab is bare and stoichiometric. A learned potential (PET-OMat) chose its cut and starting positions, from which r²SCAN+U relaxed it, with its middle held. A reconstruction may have been missed.", "The remaining notes are on the crystal's structure and ground state.", "r²SCAN+U can choose the wrong magnetic order, or give one to a crystal that really has none.", "A U can give moments to a compound with one d electron that really has none, as it does the metal SrVO₃, and VO₂, whose ions really pair."], "caution": "Some of these results are doubtful; see the notes after them.", "structure": {"cell": {"a": 8.063, "b": 5.452, "c": 7.413, "beta": 94.12}, "sites": [["Sr", "2a", 0, 0, 0], ["V", "2c", 0, 0, 0.5], ["As", "4i", 0.3719, 0, 0.713], ["O", "4i", 0.2291, 0, 0.5327], ["O", "4i", 0.3031, 0, 0.9177], ["O", "8j", -0.0104, 0.2435, 0.6944]], "relaxed_in": "r²SCAN+U (U = 1 eV on V)", "starting_structure": "a calculated one from the Open Quantum Materials Database", "slab": {"atoms": 144, "thickness_A": 15.8, "surface_cell": {"a": 10.9, "b": 11.34, "gamma": 90.0}}}, "values": {"surface_energy_J_per_m2": 0.64, "ionisation_energy_eV": 7.11, "electron_affinity_eV": 5.6, "gap_at_face_eV": 1.4, "filled_surface_states_above_valence_top_eV": 0.11, "tensile_surface_stress_averaged_over_directions_N_per_m": 2.0, "outer_atoms_move_out_from_slab_middle_A": {"O": -0.22}, "moment_within_spheres_of_topmost_atoms_μB": {"V": 0.78}, "their_moment_within_spheres_in_the_crystal_μB": {"V": 0.8}}, "ground_state": {"method": "r²SCAN+U", "program": "dft", "energy_above_hull_meV_per_atom": 30, "magnetic_order": "antiferromagnetic"}, "notes_on_the_results": {"notes": ["Relaxing moves O atoms by up to 1.4 Å, so the values are of a face that has rearranged, and may no longer end as it was cut.", "A calculation of the band edges in HSE06 failed.", "The cut breaks 6.5 Sr–O (2.62 Å) and 3.2 V–O (1.85 Å) bonds per nm², besides 6.5 Sr–O (3.19 Å) contacts, for the two new faces together.", "In the slab's middle, the orbitals that have a U started from the crystal's own filling. Near its faces they went on from a thinner slab's, which had started from that too. The free atoms were slightly shaken. Some or all of the outer V ions ended in another filling than the crystal's. The outer ions' other fillings weren't searched, and one may lie lower."]}, "run_times": {"this_property": ["The learned potential PET-OMat, first guess at the structure, which DFT may not use (24 atoms): 10 s on 4 vCPUs (AMD EPYC).", "The learned potential PET-OMat, screening and relaxations of candidate slabs, 4 runs: from 4.7 min (at most 96 atoms, 1 face) to 17 min (at most 96 atoms, 12 faces) on 16 vCPUs, summing to 39 min.", "r²SCAN+U relaxation in a fixed cell, 9 runs (spin-polarised): from 39 s (24 atoms, 60 k-points, 6 steps) to 5.8 min (72 atoms, 8 k-points, cell with vacuum, 7 steps) on 16 vCPUs, summing to 25 min.", "r²SCAN+U single point, 13 runs (spin-polarised): from 10 s (24 atoms, 40 k-points) to 2.8 min (72 atoms, 15 k-points, cell with vacuum) on 16 vCPUs, summing to 16 min.", "r²SCAN+U single point with band energies, 4 runs (spin-polarised): from 15 s (24 atoms, 45 k-points, bands at 1 k-point) to 13 min (144 atoms, 4 k-points, bands at 14 k-points, cell with vacuum) on 16 vCPUs, summing to 20 min.", "HSE06 single point with band energies (24 atoms, 45 k-points, bands at 4 k-points, spin-polarised): 85 s on 16 vCPUs (AMD EPYC).", "HSE06 single point, out of memory (96 atoms, 4 k-points, spin-polarised, cell with vacuum): 13 s on 16 vCPUs (AMD EPYC).", "HSE06 single point, 2 runs (48 atoms, 6 k-points, spin-polarised, cell with vacuum): 60 to 61 min each on 16 vCPUs.", "Together these used 60 vCPU-hours.", "These runs were for 3 cuts of its faces together."]}}